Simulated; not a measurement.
{"formula": "PtSe2Br6", "space_group": "P-1", "property": "band gap", "method": {"name": "HSE06, without phonons or spin–orbit coupling, but for the values that name the coupling", "program": "dft", "known_error": ""}, "notes": ["The change that spin–orbit coupling makes to the gap is from HSE06 made self-consistent with it.", "Coordinates of k are in the reciprocal axes of the conventional cell."], "caution": "The crystal's structure or ground state is in some doubt; see the notes after the results.", "values": {"band_gap_eV": 2.42, "gap_type": "indirect, but nearly direct", "valence_top_at": "zone-boundary point k = (0.5, 0, 0)", "conduction_bottom_at": "zone-boundary point k = (0, 0.5, −0.5)", "least_direct_gap_eV": 2.45, "least_direct_gap_at": "zone-boundary point k = (0, 0.5, −0.5)", "band_gap_with_spin_orbit_eV": 2.27, "least_direct_gap_with_spin_orbit_eV": 2.29}, "structure": {"cell": {"a": 5.175, "b": 6.404, "c": 8.653, "alpha": 103.49, "beta": 96.69, "gamma": 100.3}, "sites": [["Pt", "1a", 0, 0, 0], ["Se", "2i", 0.3129, 0.2717, 0.2072], ["Br", "2i", 0.0621, 0.548, 0.2287], ["Br", "2i", 0.283, 0.1891, 0.4548], ["Br", "2i", 0.3244, 0.1037, 0.8321]], "relaxed_in": "r²SCAN+rVV10", "starting_structure": "a calculated one, made by putting other elements into a structure from the Materials Project or the Crystallography Open Database and relaxing it with the learned potential PET-OMat"}, "ground_state": {"method": "r²SCAN+rVV10", "program": "dft", "energy_above_hull_meV_per_atom": 60, "band_gap_eV": 1.64, "band_gap_with_spin_orbit_eV": 1.48, "magnetic_order": "none"}, "notes_on_the_results": {"notes": ["The remaining notes are on the crystal's structure and ground state.", "The crystal's relaxation moved far from the starting structure."]}, "run_times": {"this_property": ["HSE06 single point with band energies, 2 runs (9 atoms): 11 s (18 k-points, bands at 2 k-points) and 22 s (45 k-points, bands at 11 k-points) on 16 vCPUs (Intel Xeon).", "HSE06+SOC single point with band energies (9 atoms, 18 k-points, bands at 2 k-points): 88 s on 16 vCPUs (Intel Xeon).", "Together these used 32 vCPU-minutes."]}}